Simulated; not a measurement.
{"formula": "NaLiTi3O7", "space_group": "Fmmm", "property": "Bader charges", "method": {"name": "r²SCAN, with Bader's analysis of the density", "program": "our DFT code", "known_error": "In our tests on over 100 crystals, our DFT code's and VASP's mean charges of an element differed by 0.01 e in the median, and by about 0.3 e at most, in perchlorates, where our DFT code's match a calculation with all the electrons."}, "notes": ["Sites are numbered by element in the order of the structure's list, and are given only where an element's atoms differ by 0.05 e or more.", "A Bader charge is not an oxidation state: in a salt it's usually smaller, and in an alloy it also counts how the atoms share the space.", "Our own script averages the atoms' charges, and gives any maximum of the density on a bond between two like atoms of a non-metal or metalloid to those atoms.", "The remaining notes are on the crystal's structure and ground state.", "In a wide-gap oxide of Ti, V, Nb, Ta, Mo or W, the gap in r²SCAN is typically 0 to 15% below the measured edge of absorption, by our tests."], "structure": {"cell": {"a": 5.714, "b": 11.212, "c": 16.467}, "sites": [["Na", "8h", 0, 0.1296, 0], ["Li", "8i", 0, 0, 0.1833], ["Ti", "8f", 0.25, 0.25, 0.25], ["Ti", "16m", 0, 0.1272, 0.3913], ["O", "8h", 0, 0.3334, 0], ["O", "16j", 0.25, 0.25, 0.1317], ["O", "16m", 0, 0.134, 0.2638], ["O", "16n", 0.2238, 0, 0.3938]], "relaxed_in": "r²SCAN", "starting_structure": "a calculated one from the Materials Project"}, "values": {"mean_charges_e": {"Na": 0.9, "Li": 0.91, "Ti": 2.33, "O": -1.26}, "charges_of_unlike_sites_e": {"O1": -1.2, "O2": -1.27, "O3": -1.27, "O4": -1.26}, "mean_basin_volumes_Å3": {"Na": 9.1, "Li": 3.3, "Ti": 6.8, "O": 14.2}}, "ground_state": {"method": "r²SCAN", "program": "our DFT code", "energy_above_hull_meV_per_atom": 0, "magnetic_order": "none"}, "run_times": {"this_property": ["Our DFT code, r²SCAN single point with Bader charges (24 atoms, 160 k-points): 8 s on 16 vCPUs (Intel Xeon)."]}}